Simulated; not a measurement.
{"property": "capture of carriers at a defect's level", "host": "monoclinic HfO₂", "formula": "HfO2", "space_group": "P2_1/c", "defect": "Sr on a site of Hf next to Zr on a site of Hf", "symbol": "Sr_Hf–Zr_Hf", "level": "(+1/0)", "method": "Every value is calculated by DFT, and not measured, in our plane-wave PAW DFT code. Each is under its method's name: the screened hybrid HSE06; DD-r²SCAN, which is r²SCAN with a share of 1/ε∞ = 0.22 of unscreened exact exchange; the middle-range hybrid HISS; or plain r²SCAN, whose gap is too narrow. The cell has 144 sites, on r²SCAN's lattice, with one mean-value k-point and smooth cutoffs centred on 510 eV (HSE06 and HISS) and 540 eV (DD-r²SCAN and r²SCAN). Each charge's start came from a search of many sites, shapes and spins in r²SCAN and HSE06, on an earlier build. HSE06 relaxed those starts. To find two states that a downhill path joins, one charge's structure is then given the other charge and relaxed. Each method relaxed both states at those spins, and followed each along the line through the minima, with closed shells kept unpolarised. Lower electronic states were searched for at both minima's structures, and not at the other points. The points take a looser SCF tolerance than the default, which moved a test's energy by under 0.2 meV. Where the carrier leaves its orbital on the defect, the difference of the two curves is extended as a straight line. Levels have Kumagai and Oba's correction (Phys. Rev. B 89, 195205), and count from that method's own band edges. The ions beyond the cell are added, as a second vibration that a point charge displaces, to the relaxation energies, Huang–Rhys factors, light, barriers and cross-sections. Cross-sections follow Alkauskas, Yan and Van de Walle (Phys. Rev. B 90, 075202), on each method's anharmonic curves. All take HSE06's electron–phonon coupling with the bands within 26 meV of the edge, uncorrected for the cell's charge, and a point charge's Sommerfeld factor at HSE06's harmonic mean mass. That analysis is by our own code. There is no spin–orbit coupling, dispersion term, vibrational entropy or narrowing of the gap by vibrations.", "lab_check": {"result": "This kind missed most of the marks that were set before it was compared with measurements. Only its levels passed. The figures are HSE06's, mostly for Si, Ge and GaN, and no gate oxide or silicon nitride was checked.", "levels": "Passed in HSE06 and DD-r²SCAN, and missed in the other two. 55 of 57 were found, and missed by 0.13 eV on average (10% of the gap), and by up to 0.67. DD-r²SCAN's missed by 0.13, HISS's by 0.18 and r²SCAN's by 0.28. Differences within a host missed by 0.14 eV, which is 90% of their mean size, though those over 0.2 eV had the right sign in 93% of pairs. The only three in oxides (Ga₂O₃ and ZnO) were all about 0.4 eV too shallow (34 to 71% of their depth). HSE06's gaps of GaN and AlN are 8% too narrow, and the other hybrids' 5 to 16% too wide. Oxides' gaps may be further off.", "relaxation_energies": "Missed. 20 were too large by 0.17 eV on average (53% of the measured mean), as an offset and not a factor, and the other hybrids' were larger still. In GaN about 0.07 eV of that comes from how the measured ones are defined. Changes within a host were good to 28%, and those over 0.1 eV had the right sign in 96% of pairs. Ten phonon energies were 37% too low, largely as they leave out the ions beyond the cell.", "light": "Missed. All 16 energies were too low, by 0.45 eV on average (17%; DD-r²SCAN's missed by 12% and HISS's by 11%) and by up to 1.3 in ZnO, though changes over 0.2 eV within a host all had the right sign. Ten widths in GaN were within 11% on average, but their order was unreliable.", "cross_sections": "Missed badly. 30 of 44 got a value. The 16 that release under three times their relaxation energy were off by a median factor of 10, and by up to 10⁵. The other 14 were off by a median factor of about 6,000, and by up to 10¹⁰ or more, nearly all too low, as were all 7 at attractive centres.", "barriers": "Missed. The cross-sections' own had a value for only 11, which missed by 0.02 eV on average, or as much as their size. Of the 16 classical barriers on the curves, 8 were under 0.1 eV, and the rest were 0.12 to 2.3 eV. So a high barrier or a small cross-section here doesn't show that the real capture is slow."}, "known_error": "A random sample, of 69 levels of 25 defects, was repeated in HSE06 in a cell about twice as large, at one k-point. In gaps over 2 eV the levels moved by 0.3% of the gap on average, the relaxation energies by 1.5% of their mean and the barriers by 5% of theirs. In narrower gaps those were 1.3%, 7% and 27%, the last mostly in a few cases. Cross-sections typically moved under twofold, but at worst by over 10⁵ (in Ge). By the later, fuller set of those repeats, about one in nine distances between the minima, and one in seven Huang–Rhys factors, moved by 10% or more. Searching 26 crossings in all coordinates changed their barriers by about 20% of their mean, and lowered 5 by over 0.1 eV. In a small cell, VASP's HSE06 repeated 172 sums of the two relaxation energies to 0.3% of their mean in the wider gaps, and to 0.5% in the narrower. In one more it ended in another electronic state, and was 55% higher. A barrier that rests on an extended curve is rough. Searching 61 defects again, with three times the random moves, found a lower state at 7 of their 183 stable charges (4%).", "definitions": "Q is the mass-weighted distance along the straight line from the higher charge's minimum (x = 0) to the lower's (x = 1). A charge's relaxation energy is its energy at the other's structure above its own minimum. Its phonon energy is from the cell's curvature along Q about that minimum, and its Huang–Rhys factor counts the phonons in its relaxation. A barrier on the curves is the least classical energy at which the two states meet, with the carrier at its band's edge. Tunnelling or a crossing off the line can make a real activation energy far lower, and a repulsive centre's field adds to it. Marcus's is (released − λ)²/4λ, for the mean relaxation energy λ, where the two are within twofold. A capture is inverted if it releases more than the final charge's relaxation energy. Light's energies are vertical ones, between the level and that band's edge. They're given where they lie in the gap and both charges keep the carrier on the defect, and don't show that it glows. A width is at half height, for a Gaussian. It takes one vibration along the line for all those in the cell, and so is narrower than they would give wherever soft and stiff ones both take part. A cross-section is for direct capture by many phonons alone, into one final structure, and is the coefficient over √(3kT/m), with the density-of-states mass. It leaves out capture through excited or hydrogen-like states, other vibrations, Auger capture and light, so a real one can be far larger. The carrier is taken to be in its band, though many oxides trap holes by themselves. A host's atom between the sites, with an empty site beside it, has sometimes just swung aside by about 1 Å, with its bonds whole. A small v is a vacancy.", "notes_with_values_in_HSE06_unless_they_name_another_method": ["In this host HSE06 traps a hole with no defect, about 0.11 eV from its band's edge. So a defect binds one only by as much as its level is deeper than that.", "Some of these results are doubtful; see the notes after them."], "band_gap_eV": {"HSE06": 5.72, "DD-r²SCAN": 6.58, "HISS": 6.58, "r²SCAN": 4.59}, "level_above_valence_band_eV": {"HSE06": 0.74, "DD-r²SCAN": 1.19, "HISS": 1.19, "r²SCAN": 0.09}, "distance_between_the_minima_u½Å": {"HSE06": 3.55, "DD-r²SCAN": 3.53, "HISS": 3.49, "r²SCAN": 3.37}, "longest_move_of_an_atom_Å": {"HSE06": 0.23, "DD-r²SCAN": 0.24, "HISS": 0.24, "r²SCAN": 0.21}, "part_of_each_relaxation_energy_from_ions_beyond_the_cell_eV": 0.28, "states": [{"charge": 1, "net_spin_μB": 1, "structure_in_HSE06": "One Sr lies on a 7-fold site of Hf, with 7 O at 2.32 to 2.54 Å. One Zr lies 0.30 Å from a 7-fold site of Hf, with 7 O at 2.05 to 2.27 Å. Those two atoms are 4.06 Å apart. Of the host's other atoms, these have drawn together: O–O from 2.57 to 1.48 Å. Of the host's other atoms, these have drawn apart: Hf–O from 2.04 to 2.70 Å.", "relaxation_is_a_rough_one_from_an_extended_curve_in": "HSE06, DD-r²SCAN and r²SCAN", "relaxation_energy_eV": {"HSE06": 1.26, "DD-r²SCAN": 1.37, "HISS": 1.44, "r²SCAN": 0.9}, "phonon_energy_meV": {"HSE06": 28, "DD-r²SCAN": 29, "HISS": 30, "r²SCAN": 24}, "Huang_Rhys_factor": {"HSE06": 38.0, "DD-r²SCAN": 41.0, "HISS": 41.0, "r²SCAN": 29.0}}, {"charge": 0, "net_spin_μB": 0, "structure_in_HSE06": "One Sr lies on a 7-fold site of Hf, with 7 O at 2.25 to 2.55 Å. One Zr lies on a 7-fold site of Hf, with 7 O at 2.06 to 2.25 Å. Those two atoms are 4.08 Å apart. Of the host's other atoms, these have drawn together: O–O from 2.57 to 1.48 Å. Of the host's other atoms, these have drawn apart: Hf–O from 2.04 to 2.69 Å.", "relaxation_energy_eV": {"HSE06": 1.64, "DD-r²SCAN": 1.69, "HISS": 1.76, "r²SCAN": 1.4}, "phonon_energy_meV": {"HSE06": 29, "DD-r²SCAN": 30, "HISS": 31, "r²SCAN": 28}, "Huang_Rhys_factor": {"HSE06": 50.0, "DD-r²SCAN": 51.0, "HISS": 51.0, "r²SCAN": 43.0}}], "electron_capture": {"reaction": "Sr_Hf–Zr_Hf(+1) + e⁻ → Sr_Hf–Zr_Hf(0)", "centre": "attractive", "energy_released_eV": {"HSE06": 4.98, "DD-r²SCAN": 5.39, "HISS": 5.39, "r²SCAN": 4.5}, "barrier_rests_on_an_extended_curve_in": "r²SCAN", "Marcus's_barrier_eV": {"HSE06": 2.14, "DD-r²SCAN": 2.44, "HISS": 2.24, "r²SCAN": 2.43}, "emitted_light_eV": {"HSE06": 3.33, "DD-r²SCAN": 3.7, "HISS": 3.63, "r²SCAN": 3.1}, "its_width_at_0_K_eV": {"HSE06": 0.62, "DD-r²SCAN": 0.63, "HISS": 0.65, "r²SCAN": 0.59}, "doubts_on_the_cross_section": "In HSE06 the capture releases over three times its relaxation energy, where one vibration gives far too little, and other routes usually take over. An attractive centre often captures much faster through its hydrogen-like states.", "direct_multiphonon_cross_section_at_300_K_cm²": {"HSE06": "under 1e-24", "DD-r²SCAN": "under 1e-24", "HISS": "under 1e-24", "r²SCAN": "under 1e-24"}, "in_HSE06": {"coupling_eV_per_u½Å": 0.012, "coupling_taken_at": "Sr_Hf–Zr_Hf(+1)", "Sommerfeld_factor_at_300_K": 10.0}}, "hole_capture": {"reaction": "Sr_Hf–Zr_Hf(0) + h⁺ → Sr_Hf–Zr_Hf(+1)", "centre": "neutral", "energy_released_eV": {"HSE06": 0.74, "DD-r²SCAN": 1.19, "HISS": 1.19, "r²SCAN": 0.09}, "barrier_rests_on_an_extended_curve_in": "HSE06, DD-r²SCAN and r²SCAN", "barrier_on_the_curves_eV": {"HSE06": 0.07, "DD-r²SCAN": 0.01, "HISS": 0.01}, "Marcus's_barrier_eV": {"HSE06": 0.09, "DD-r²SCAN": 0.02, "HISS": 0.03, "r²SCAN": 0.24}, "absorbed_light_that_frees_the_carrier_eV": {"HSE06": 2.39, "DD-r²SCAN": 2.88, "HISS": 2.95, "r²SCAN": 1.49}, "direct_multiphonon_cross_section_at_300_K_cm²": {"HSE06": 3.3e-16, "DD-r²SCAN": 2.6e-15, "HISS": 2e-15, "r²SCAN": 1.1e-18}, "its_range_among_the_hybrids_in_decades": 0.9, "in_HSE06": {"coupling_eV_per_u½Å": 0.009, "coupling_taken_at": "Sr_Hf–Zr_Hf(+1)", "Sommerfeld_factor_at_300_K": 1.0, "coefficient_at_300_K_cm³_per_s": 2.2e-09, "cross_section_cm²": {"150 K": 2.2e-16, "450 K": 3.9e-16}, "its_activation_energy_near_300_K_eV": 0.01}}, "agreement_between_methods": {"the_level_lies": {"in the gap's lower half": "HSE06, DD-r²SCAN, HISS and r²SCAN"}, "the_lower_barrier_on_the_curves_is": {"the hole's": "HSE06, DD-r²SCAN, HISS and r²SCAN"}, "the_electron's_capture_is": {"inverted": "HSE06, DD-r²SCAN, HISS and r²SCAN"}, "the_hole's_capture_is": {"not inverted": "HSE06, DD-r²SCAN, HISS and r²SCAN"}, "range_of_λ_among_the_hybrids_as_percent_of_its_mean": 10}, "atoms_in_HSE06": {"orbital_that_takes_the_carrier": "By Löwdin's projections at x = 0.5 and one k-point, which can make like atoms differ, it has 48% on O9 (mostly p) and 32% on O14 (mostly p), and 7% on the half of the atoms that is furthest from the defect.", "bonds_and_near_distances_that_change_most_Å_from_+1_to_0": ["O9–O14 2.09 → 2.42", "O15–Hf2 2.105 → 2.239", "Hf3–O14 2.198 → 2.075", "O9–Sr1 2.358 → 2.253", "Hf1–O13 2.075 → 2.164", "Hf2–O9 2.038 → 1.951", "Hf1–O9 2.100 → 2.026"], "columns": "atom | place at x = 0, in Å from the defect's middle | move to x = 1, in Å | moments at x = 0 and 1, in μB | Bader charges likewise", "nearest_atoms": ["Sr1 | -1.50 -1.36 0.09 | -0.07 0.04 0.00 | 0.03 0.00 | 1.62 1.60", "Zr1 | 1.50 1.36 -0.09 | 0.00 -0.02 -0.01 | 0.00 0.00 | 2.69 2.69", "O1 | 0.15 2.80 0.49 | 0.01 0.00 0.00 | 0.00 0.00 | -1.35 -1.35", "O2 | 1.95 -0.14 1.24 | 0.01 -0.03 -0.02 | 0.00 0.00 | -1.39 -1.40", "O3 | 2.78 2.47 -1.27 | 0.00 -0.01 0.00 | 0.00 0.00 | -1.40 -1.40", "O4 | -0.26 0.62 -0.89 | -0.01 0.01 -0.01 | 0.00 0.00 | -0.73 -0.73", "O5 | 2.49 2.39 1.44 | 0.00 -0.02 -0.01 | 0.00 0.00 | -1.40 -1.40", "O6 | 0.31 1.58 -1.85 | -0.01 0.01 0.00 | 0.00 0.00 | -0.73 -0.74", "O7 | 2.35 -0.27 -1.43 | 0.00 0.00 0.00 | 0.00 0.00 | -1.40 -1.40", "O8 | -2.42 -2.92 -1.37 | -0.01 0.00 -0.01 | 0.00 0.00 | -1.40 -1.40", "O9 | 0.60 -2.34 0.53 | -0.23 -0.04 -0.01 | 0.53 0.00 | -1.03 -1.35", "O10 | -0.78 -0.56 2.19 | 0.01 0.02 0.00 | 0.00 0.00 | -1.35 -1.36", "O11 | -2.87 -0.22 -1.57 | -0.03 0.02 -0.03 | 0.00 0.00 | -1.39 -1.39", "O12 | -2.81 -2.95 1.42 | -0.03 0.00 0.01 | 0.00 0.00 | -1.39 -1.39", "O13 | 1.50 -0.26 3.85 | 0.00 -0.02 -0.03 | 0.00 0.00 | -1.40 -1.41", "O14 | 2.42 -2.82 1.42 | 0.14 -0.06 0.01 | 0.38 0.00 | -1.16 -1.40", "Hf3 | 3.06 -4.37 2.84 | 0.01 0.03 -0.02 | 0.02 0.00 | 2.77 2.77", "O15 | 2.37 -5.47 -1.47 | 0.00 0.01 0.02 | 0.00 0.00 | -1.41 -1.41"]}, "curves_in_HSE06": {"columns": "x | Q in u½Å | the cell's energy in eV above its own minimum, of Sr_Hf–Zr_Hf(+1) | of Sr_Hf–Zr_Hf(0). Brackets mark a point that the curve leaves out, as one charge's electrons are changing their state there or before it, and a dash one that wasn't obtained.", "points": ["-1.34 | -4.76 | 2.618 | (7.900)", "-1.01 | -3.59 | 1.419 | 5.898", "-0.69 | -2.43 | 0.619 | 4.057", "-0.36 | -1.26 | 0.158 | 2.563", "0.00 | 0.00 | 0.000 | 1.360", "0.25 | 0.89 | 0.071 | 0.753", "0.50 | 1.77 | 0.270 | 0.330", "0.75 | 2.66 | 0.567 | 0.081", "1.00 | 3.55 | (0.787) | 0.000", "1.33 | 4.71 | (0.920) | 0.136", "2.06 | 7.29 | (2.142) | 1.399", "2.44 | 8.66 | (3.317) | 2.601"]}, "host_crystal": {"primitive_cell_Å": ["5.1136 0.0000 -0.0068", "0.0000 5.1816 0.0000", "-0.8647 0.0000 5.2237"], "supercell_matrix": [[-1, 2, -1], [1, 2, 1], [2, -1, -1]], "nearest_image_Å": 12.4, "means_over_directions_in_r²SCAN": {"optical_permittivity": 4.55, "static_permittivity": 17.6, "mean_longitudinal_optical_phonon_meV": 83}, "masses_of_one_band_and_valley_in_HSE06": {"electron": {"density_of_states": 1.6, "harmonic_mean": 1.3}, "hole": {"density_of_states": 3.1, "harmonic_mean": 2.7}}}, "notes_on_the_results": {"notes_with_values_in_HSE06_unless_they_name_another_method": ["This Sr_Hf–Zr_Hf(0) lies 0.32 eV above the lowest that was found at that charge, and so is metastable. The level between the two charges' lowest states is at 0.43 eV from the valence band's edge.", "In the search for starts this pair at +1 lay above its separated parts at every Fermi level, so there it isn't bound, and would last only while they can't move."]}, "run_times": ["HSE06 relaxation and search for lower electronic states in our DFT code, 3 runs (144 atoms): 31 to 34 s each on one H100.", "HSE06 in our DFT code: both charges' relaxations, the points of both curves, and the searches for lower electronic states (144 atoms): 261 s on one H100.", "HSE06 relaxation of the perfect supercell, and band edges in the primitive cell, in our DFT code (144 atoms): 19 s on one H200.", "HSE06 electron–phonon couplings with the band edges in our DFT code (144 atoms): 121 s on one H100.", "DD-r²SCAN in our DFT code: both charges' relaxations, the points of both curves, and the searches for lower electronic states (144 atoms): 313 s on one H100.", "DD-r²SCAN relaxation of the perfect supercell, and band edges in the primitive cell, in our DFT code (144 atoms): 17 s on one H200.", "HISS in our DFT code: both charges' relaxations, the points of both curves, and the searches for lower electronic states (144 atoms): 366 s on one H100.", "HISS relaxation of the perfect supercell, and band edges in the primitive cell, in our DFT code (144 atoms): 49 s on one H200.", "r²SCAN in our DFT code: both charges' relaxations, the points of both curves, and the searches for lower electronic states (144 atoms): 1,506 s on 32 vCPUs (AMD EPYC 9755).", "r²SCAN relaxation of the perfect supercell, and band edges in the primitive cell, in our DFT code (144 atoms): 20 s on 32 vCPUs (AMD EPYC)."]}